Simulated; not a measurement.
{"series": "Core levels after adsorption of SiH2Cl2 on hydroxylated amorphous oxides", "what_changes": "the oxide", "about": "These values are gathered from the members' own records, and the series may have further members that aren't given here. A pair of members is compared in the methods that have both. The methods disagree on it if two put it in opposite orders, each by more than any stated margin, and it's otherwise too close to tell if one is within that margin. Signs are counted likewise. A percentage is null where the mean size is within the margin. Agreement between methods doesn't show that they're right.", "quantities": [{"quantity": "Si 2p3/2 binding energy from the clean face's vacuum level, in eV", "methods_and_checks": ["Plane-wave PAW DFT in VASP 6.6.1, as the difference of total energies with and without a core hole, corrected on a surface for the hole's periodic images. Each functional takes the same structure, which r²SCAN+rVV10 in our DFT code relaxed, mostly from a learned potential's proposal. Each element's binding energies are tied to one measured line, so the functionals' agreement on their size shows little, and it's their changes between members that test them. The runs have a frozen core, and on our test molecules r²SCAN's 2p shifts of Al, Si, P and S were on average 6 to 7% larger than all-electron PySCF's, by up to 0.6 eV, and some metals' were off by as large a share or more. A small shift whose initial- and final-state parts nearly cancel can be off by a larger one. A member with unlike atoms of an element gives the sort that its note names. Unless the quantity names an element, that atom can be of another element from one member to the next, as the one that binds comes first. Outside metals each face has its own zero, its vacuum level, so a change of binding energy between faces includes that of their potentials, and spectra wouldn't show it as it stands. Members can differ in their site and coverage, and their own records have the known errors."], "members": [{"member": "amorphous Al₂O₃ with 7.2 OH per nm²", "note": "2p3/2 of Si in SiH2Cl2, bonded to 2 H and 2 Cl, and to O of the surface; its sort is unchecked against measurements", "r²SCAN": 107.38, "HSE06": 107.44, "PBEsol": 107.18}, {"member": "amorphous InGaZnO₄ with 6.9 OH per nm²", "note": "2p3/2 of Si in SiH2Cl2, bonded to 2 H and 2 Cl, and to O of the surface; its sort is unchecked against measurements", "r²SCAN": 107.1, "HSE06": 107.22, "PBEsol": 106.88}], "agreement": {"margin": 0.1, "all methods": {"on_each_member's_sign": {"agree": 2, "disagree": 0}, "on_each_pair's_order": {"agree": 1, "disagree": 0}}, "HSE06 against r²SCAN": {"on_each_member's_sign": {"agree": 2, "disagree": 0}, "on_each_pair's_order": {"agree": 1, "disagree": 0}, "mean_difference": 0.09, "mean_absolute_difference_as_percent_of_the_mean_size": 0.1, "mean_absolute_difference_in_changes_between_members_as_percent_of_their_mean_size": 21.4}, "PBEsol against r²SCAN": {"on_each_member's_sign": {"agree": 2, "disagree": 0}, "on_each_pair's_order": {"agree": 1, "disagree": 0}, "mean_difference": -0.21, "mean_absolute_difference_as_percent_of_the_mean_size": 0.2, "mean_absolute_difference_in_changes_between_members_as_percent_of_their_mean_size": 7.1}}}, {"quantity": "shift from free SiH2Cl2's Si bonded to 2 H and 2 Cl, in eV", "methods_and_checks": ["Plane-wave PAW DFT in VASP 6.6.1, as the difference of total energies with and without a core hole, corrected on a surface for the hole's periodic images. Each functional takes the same structure, which r²SCAN+rVV10 in our DFT code relaxed, mostly from a learned potential's proposal. Each element's binding energies are tied to one measured line, so the functionals' agreement on their size shows little, and it's their changes between members that test them. The runs have a frozen core, and on our test molecules r²SCAN's 2p shifts of Al, Si, P and S were on average 6 to 7% larger than all-electron PySCF's, by up to 0.6 eV, and some metals' were off by as large a share or more. A small shift whose initial- and final-state parts nearly cancel can be off by a larger one. A member with unlike atoms of an element gives the sort that its note names. Unless the quantity names an element, that atom can be of another element from one member to the next, as the one that binds comes first. Outside metals each face has its own zero, its vacuum level, so a change of binding energy between faces includes that of their potentials, and spectra wouldn't show it as it stands. Members can differ in their site and coverage, and their own records have the known errors."], "members": [{"member": "amorphous Al₂O₃ with 7.2 OH per nm²", "note": "2p3/2 of Si in SiH2Cl2, bonded to 2 H and 2 Cl, and to O of the surface; counted from free SiH2Cl2's Si bonded to 2 H and 2 Cl; its sort is unchecked against measurements", "r²SCAN": -1.47, "HSE06": -1.45, "PBEsol": -1.56}, {"member": "amorphous InGaZnO₄ with 6.9 OH per nm²", "note": "2p3/2 of Si in SiH2Cl2, bonded to 2 H and 2 Cl, and to O of the surface; counted from free SiH2Cl2's Si bonded to 2 H and 2 Cl; its sort is unchecked against measurements", "r²SCAN": -1.74, "HSE06": -1.66, "PBEsol": -1.86}], "agreement": {"margin": 0.1, "all methods": {"on_each_member's_sign": {"agree": 2, "disagree": 0}, "on_each_pair's_order": {"agree": 1, "disagree": 0}}, "HSE06 against r²SCAN": {"on_each_member's_sign": {"agree": 2, "disagree": 0}, "on_each_pair's_order": {"agree": 1, "disagree": 0}, "mean_difference": 0.05, "mean_absolute_difference_as_percent_of_the_mean_size": 3.1, "mean_absolute_difference_in_changes_between_members_as_percent_of_their_mean_size": 22.2}, "PBEsol against r²SCAN": {"on_each_member's_sign": {"agree": 2, "disagree": 0}, "on_each_pair's_order": {"agree": 1, "disagree": 0}, "mean_difference": -0.105, "mean_absolute_difference_as_percent_of_the_mean_size": 6.5, "mean_absolute_difference_in_changes_between_members_as_percent_of_their_mean_size": 11.1}}}, {"quantity": "Cl 2p3/2 binding energy from the clean face's vacuum level, in eV", "methods_and_checks": ["Plane-wave PAW DFT in VASP 6.6.1, as the difference of total energies with and without a core hole, corrected on a surface for the hole's periodic images. Each functional takes the same structure, which r²SCAN+rVV10 in our DFT code relaxed, mostly from a learned potential's proposal. Each element's binding energies are tied to one measured line, so the functionals' agreement on their size shows little, and it's their changes between members that test them. The runs have a frozen core, and on our test molecules r²SCAN's 2p shifts of Al, Si, P and S were on average 6 to 7% larger than all-electron PySCF's, by up to 0.6 eV, and some metals' were off by as large a share or more. A small shift whose initial- and final-state parts nearly cancel can be off by a larger one. A member with unlike atoms of an element gives the sort that its note names. Unless the quantity names an element, that atom can be of another element from one member to the next, as the one that binds comes first. Outside metals each face has its own zero, its vacuum level, so a change of binding energy between faces includes that of their potentials, and spectra wouldn't show it as it stands. Members can differ in their site and coverage, and their own records have the known errors."], "members": [{"member": "amorphous Al₂O₃ with 7.2 OH per nm²", "note": "2p3/2 of Cl in SiH2Cl2, bonded to Si; the mean of 1 at 203.55 and 1 at 204.85 in r²SCAN; its sort is unchecked against measurements", "r²SCAN": 204.2, "HSE06": 204.17, "PBEsol": 204.18}, {"member": "amorphous InGaZnO₄ with 6.9 OH per nm²", "note": "2p3/2 of Cl in SiH2Cl2, bonded to Si; the mean of 1 at 203.48 and 1 at 204.49 in r²SCAN; its sort is unchecked against measurements", "r²SCAN": 203.98, "HSE06": 203.99, "PBEsol": 203.92}], "agreement": {"margin": 0.1, "all methods": {"on_each_member's_sign": {"agree": 2, "disagree": 0}, "on_each_pair's_order": {"agree": 1, "disagree": 0}}, "HSE06 against r²SCAN": {"on_each_member's_sign": {"agree": 2, "disagree": 0}, "on_each_pair's_order": {"agree": 1, "disagree": 0}, "mean_difference": -0.01, "mean_absolute_difference_as_percent_of_the_mean_size": 0.0, "mean_absolute_difference_in_changes_between_members_as_percent_of_their_mean_size": 18.2}, "PBEsol against r²SCAN": {"on_each_member's_sign": {"agree": 2, "disagree": 0}, "on_each_pair's_order": {"agree": 1, "disagree": 0}, "mean_difference": -0.04, "mean_absolute_difference_as_percent_of_the_mean_size": 0.0, "mean_absolute_difference_in_changes_between_members_as_percent_of_their_mean_size": 18.2}}}, {"quantity": "shift from free SiH2Cl2's Cl bonded to Si, in eV", "methods_and_checks": ["Plane-wave PAW DFT in VASP 6.6.1, as the difference of total energies with and without a core hole, corrected on a surface for the hole's periodic images. Each functional takes the same structure, which r²SCAN+rVV10 in our DFT code relaxed, mostly from a learned potential's proposal. Each element's binding energies are tied to one measured line, so the functionals' agreement on their size shows little, and it's their changes between members that test them. The runs have a frozen core, and on our test molecules r²SCAN's 2p shifts of Al, Si, P and S were on average 6 to 7% larger than all-electron PySCF's, by up to 0.6 eV, and some metals' were off by as large a share or more. A small shift whose initial- and final-state parts nearly cancel can be off by a larger one. A member with unlike atoms of an element gives the sort that its note names. Unless the quantity names an element, that atom can be of another element from one member to the next, as the one that binds comes first. Outside metals each face has its own zero, its vacuum level, so a change of binding energy between faces includes that of their potentials, and spectra wouldn't show it as it stands. Members can differ in their site and coverage, and their own records have the known errors."], "members": [{"member": "amorphous Al₂O₃ with 7.2 OH per nm²", "note": "2p3/2 of Cl in SiH2Cl2, bonded to Si; the mean of 1 at -2.91 and 1 at -1.60 in r²SCAN; counted from free SiH2Cl2's Cl bonded to Si; its sort is unchecked against measurements", "r²SCAN": -2.26, "HSE06": -2.27, "PBEsol": -2.27}, {"member": "amorphous InGaZnO₄ with 6.9 OH per nm²", "note": "2p3/2 of Cl in SiH2Cl2, bonded to Si; the mean of 1 at -2.98 and 1 at -1.97 in r²SCAN; counted from free SiH2Cl2's Cl bonded to Si; its sort is unchecked against measurements", "r²SCAN": -2.47, "HSE06": -2.44, "PBEsol": -2.53}], "agreement": {"margin": 0.1, "all methods": {"on_each_member's_sign": {"agree": 2, "disagree": 0}, "on_each_pair's_order": {"agree": 1, "disagree": 0}}, "HSE06 against r²SCAN": {"on_each_member's_sign": {"agree": 2, "disagree": 0}, "on_each_pair's_order": {"agree": 1, "disagree": 0}, "mean_difference": 0.01, "mean_absolute_difference_as_percent_of_the_mean_size": 0.8, "mean_absolute_difference_in_changes_between_members_as_percent_of_their_mean_size": 19.0}, "PBEsol against r²SCAN": {"on_each_member's_sign": {"agree": 2, "disagree": 0}, "on_each_pair's_order": {"agree": 1, "disagree": 0}, "mean_difference": -0.035, "mean_absolute_difference_as_percent_of_the_mean_size": 1.5, "mean_absolute_difference_in_changes_between_members_as_percent_of_their_mean_size": 23.8}}}, {"quantity": "shift from the substrate's own line, of a surface atom that the species has changed, in eV", "methods_and_checks": ["Plane-wave PAW DFT in VASP 6.6.1, as the difference of total energies with and without a core hole, corrected on a surface for the hole's periodic images. Each functional takes the same structure, which r²SCAN+rVV10 in our DFT code relaxed, mostly from a learned potential's proposal. Each element's binding energies are tied to one measured line, so the functionals' agreement on their size shows little, and it's their changes between members that test them. The runs have a frozen core, and on our test molecules r²SCAN's 2p shifts of Al, Si, P and S were on average 6 to 7% larger than all-electron PySCF's, by up to 0.6 eV, and some metals' were off by as large a share or more. A small shift whose initial- and final-state parts nearly cancel can be off by a larger one. A member with unlike atoms of an element gives the sort that its note names. Unless the quantity names an element, that atom can be of another element from one member to the next, as the one that binds comes first. Outside metals each face has its own zero, its vacuum level, so a change of binding energy between faces includes that of their potentials, and spectra wouldn't show it as it stands. Members can differ in their site and coverage, and their own records have the known errors."], "members": [{"member": "amorphous Al₂O₃ with 7.2 OH per nm²", "note": "1s of surface O bonded to H and Al, and to Si of the species; its sort is unchecked against measurements", "r²SCAN": 2.36, "HSE06": 2.35, "PBEsol": 2.28}, {"member": "amorphous InGaZnO₄ with 6.9 OH per nm²", "note": "1s of surface O bonded to H and Ga, and to Si of the species; its sort is unchecked against measurements", "r²SCAN": 3.02, "HSE06": 3.07, "PBEsol": 2.86}], "agreement": {"margin": 0.1, "all methods": {"on_each_member's_sign": {"agree": 2, "disagree": 0}, "on_each_pair's_order": {"agree": 1, "disagree": 0}}, "HSE06 against r²SCAN": {"on_each_member's_sign": {"agree": 2, "disagree": 0}, "on_each_pair's_order": {"agree": 1, "disagree": 0}, "mean_difference": 0.02, "mean_absolute_difference_as_percent_of_the_mean_size": 1.1, "mean_absolute_difference_in_changes_between_members_as_percent_of_their_mean_size": 9.1}, "PBEsol against r²SCAN": {"on_each_member's_sign": {"agree": 2, "disagree": 0}, "on_each_pair's_order": {"agree": 1, "disagree": 0}, "mean_difference": -0.12, "mean_absolute_difference_as_percent_of_the_mean_size": 4.5, "mean_absolute_difference_in_changes_between_members_as_percent_of_their_mean_size": 12.1}}}]}